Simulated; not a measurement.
{"material": "amorphous In₀.₈Si₀.₂O₁.₆ on Si", "family": "amorphous insulators on silicon, germanium and other cubic channels", "design": {"channel": "Si", "host": "In", "guest": "Si", "share": 0.2, "nitrogen": 0}, "what": "one periodic stack of amorphous In₀.₈Si₀.₂O₁.₆ and Si(001), with two interfaces", "formula": "In40O96Si98", "method": "A stack is periodic, with two abrupt interfaces on Si(001), and has no native oxide, interlayer, hydrogen or fixed charge. The insulator has just enough extra anions to take the electrons of the faces' cut bonds. The insulator was melted and quenched between the faces by the learned potential PET-MAD, with every mass set to 25 u, under restraints that keep the channel whole, its back bonds free of anions, the anions apart and the film unpolarised. Then r²SCAN relaxed it for up to about eight steps at one k-point, with the channel's inner planes held, and lined up the two sides by the potentials at their atoms. The insulator's edges are medians over 6 cells of the glass alone, which PET-MAD quenched and r²SCAN relaxed. They are from PBE0 with 1/ε∞ of exact exchange, in one snapshot of PET-MAD's zero-point and 300 K vibrations. The channel's edges are HSE06's at r²SCAN's lattice, with the valence edge raised as spin–orbit coupling raises r²SCAN's. The code is our DFT code, but for the channel's lattice and spin–orbit shift and the glass's ε∞, which are VASP's.", "check_against_measurements": {"summary": "This method failed its check, against internal photoemission from one group on 12 channels and photoemission from seven groups on silicon. Between channels, a change in the insulator's conduction edge over the channel's valence edge was 0.68 eV off (root mean square), where 0.5 was allowed and predicting no change gives 0.70. A change of insulator was 0.69 eV off for electrons, against 0.64, and 0.87 for holes, against 0.92. Without silica, both were about twice as far off as predicting no change. Against internal photoemission, the conduction edges of insulators other than silica lay 0.5 eV too low on silicon, on average, and 0.5 eV too high on germanium. Barriers for holes were 0.7 eV too high on average, and Al₂O₃'s and HfO₂'s on silicon 0.9 to 2.3 eV too high. Nine of the alloy channels weren't compared, SiGe among them. The channel's gap, which the barrier for electrons subtracts, is unchecked, as are the density, the permittivity and the bonds.", "properties": {}}, "caveats": ["The potential feels no long-range field, and it sets where the ions near the interface end up, and so the interface's dipole. Melting eight pairs again in r²SCAN moved their mean barriers by up to 0.7 eV, and the standard errors leave that out.", "A stack has a gap if r²SCAN gives it over 0.3 eV at its one k-point. The others are averaged in, and the mean is unsound if they are the majority.", "By our own rule, a cell is partly crystallised if its cations' strongest Bragg peak is over half a perfect crystal's. Glassy ones have 0.15 to 0.4 of it, and some lie between.", "The hybrid's gaps of these glasses can miss those of real films by about 2 eV either way. Silica's is 9.9 eV against a measured 8.9 (Afanas'ev and Stesmans, 2000)."], "this_stack": {"electron_barrier_ev": null, "hole_barrier_ev": null, "r2scan_gap_at_one_k_point_ev": 0.085}, "mean_of_all_stacks": {"electron_barrier_ev": null, "hole_barrier_ev": null, "percent_with_a_gap": 20.0}, "partly_crystallised": false, "strongest_bragg_peak_of_the_cations": 0.224, "mean_atom_of_the_channel_faces": {"bonds_to_insulator_anions": 2.25, "bonds_to_insulator_cations": 0.0, "bonds_along_the_face": 0.0, "share_with_under_four_bonds": 0.0}, "largest_force_left_ev_angstrom": 1.112, "quench_ps": 14.1, "structure_from_learned_potential": {"lattice_angstrom": [[10.88, 0.0, 0.0], [0.0, 10.88, 0.0], [0.0, 0.0, 32.072]], "sites_fractional": [["Si", 0.9764, 0.9906, 0.4308], ["Si", 0.2451, 0.3105, 0.4422], ["Si", 0.9923, 0.4659, 0.4408], ["Si", 0.266, 0.7753, 0.4266], ["Si", 0.4752, 0.9782, 0.4246], ["Si", 0.7691, 0.275, 0.4241], ["Si", 0.4656, 0.4992, 0.4249], ["Si", 0.7775, 0.7689, 0.4278], ["Si", 0.1221, 0.3745, 0.381], ["Si", 0.3653, 0.135, 0.3876], ["Si", 0.1209, 0.8839, 0.3856], ["Si", 0.3624, 0.631, 0.38], ["Si", 0.6202, 0.3855, 0.3849], ["Si", 0.8723, 0.1256, 0.3834], ["Si", 0.6259, 0.8705, 0.3839], ["Si", 0.887, 0.6194, 0.3867], ["Si", 0.999, 0.2468, 0.3399], ["Si", 0.2499, 0.0058, 0.3419], ["Si", 0.0022, 0.7504, 0.3419], ["Si", 0.2451, 0.4995, 0.3386], ["Si", 0.4991, 0.2496, 0.3425], ["Si", 0.7475, 0.9996, 0.3404], ["Si", 0.5004, 0.7487, 0.3398], ["Si", 0.7515, 0.5052, 0.3417], ["Si", 0.125, 0.125, 0.2968], ["Si", 0.375, 0.375, 0.2968], ["Si", 0.125, 0.625, 0.2968], ["Si", 0.375, 0.875, 0.2968], ["Si", 0.625, 0.125, 0.2968], ["Si", 0.875, 0.375, 0.2968], ["Si", 0.625, 0.625, 0.2968], ["Si", 0.875, 0.875, 0.2968], ["Si", 0.0, 0.0, 0.2544], ["Si", 0.25, 0.25, 0.2544], ["Si", 0.0, 0.5, 0.2544], ["Si", 0.25, 0.75, 0.2544], ["Si", 0.5, 0.0, 0.2544], ["Si", 0.75, 0.25, 0.2544], ["Si", 0.5, 0.5, 0.2544], ["Si", 0.75, 0.75, 0.2544], ["Si", 0.125, 0.375, 0.212], ["Si", 0.375, 0.125, 0.212], ["Si", 0.125, 0.875, 0.212], ["Si", 0.375, 0.625, 0.212], ["Si", 0.625, 0.375, 0.212], ["Si", 0.875, 0.125, 0.212], ["Si", 0.625, 0.875, 0.212], ["Si", 0.875, 0.625, 0.212], ["Si", 0.0, 0.25, 0.1696], ["Si", 0.25, 0.0, 0.1696], ["Si", 0.0, 0.75, 0.1696], ["Si", 0.25, 0.5, 0.1696], ["Si", 0.5, 0.25, 0.1696], ["Si", 0.75, 0.0, 0.1696], ["Si", 0.5, 0.75, 0.1696], ["Si", 0.75, 0.5, 0.1696], ["Si", 0.125, 0.125, 0.1272], ["Si", 0.375, 0.375, 0.1272], ["Si", 0.125, 0.625, 0.1272], ["Si", 0.375, 0.875, 0.1272], ["Si", 0.625, 0.125, 0.1272], ["Si", 0.875, 0.375, 0.1272], ["Si", 0.625, 0.625, 0.1272], ["Si", 0.875, 0.875, 0.1272], ["Si", 0.9995, 0.0004, 0.0841], ["Si", 0.2491, 0.2499, 0.0843], ["Si", 0.0038, 0.4965, 0.0848], ["Si", 0.2525, 0.7484, 0.0859], ["Si", 0.5029, 0.9968, 0.086], ["Si", 0.7503, 0.2495, 0.083], ["Si", 0.5024, 0.4989, 0.0834], ["Si", 0.7528, 0.7478, 0.0845], ["Si", 0.1243, 0.3685, 0.0406], ["Si", 0.3751, 0.1204, 0.0449], ["Si", 0.1277, 0.8726, 0.0453], ["Si", 0.372, 0.6213, 0.0429], ["Si", 0.6475, 0.3963, 0.0414], ["Si", 0.8704, 0.1166, 0.0407], ["Si", 0.627, 0.8727, 0.0437], ["Si", 0.8891, 0.6321, 0.043], ["Si", 0.9794, 0.2568, 0.9992], ["Si", 0.3125, 0.9982, 0.987], ["Si", 0.0358, 0.7379, 0.9993], ["Si", 0.2297, 0.5153, 0.0001], ["Si", 0.495, 0.1857, 0.9872], ["Si", 0.7265, 0.0081, 0.9972], ["Si", 0.4833, 0.7651, 0.0041], ["Si", 0.7978, 0.493, 0.9964], ["In", 0.8208, 0.0003, 0.6677], ["O", 0.8435, 0.5594, 0.8678], ["O", 0.2317, 0.1957, 0.8187], ["O", 0.1786, 0.7711, 0.5924], ["Si", 0.2227, 0.7354, 0.7434], ["In", 0.2673, 0.9402, 0.6086], ["O", 0.8921, 0.7176, 0.7791], ["O", 0.2038, 0.3858, 0.8763], ["In", 0.9474, 0.1584, 0.8078], ["O", 0.7657, 0.9475, 0.9542], ["In", 0.9822, 0.7519, 0.5974], ["O", 0.4068, 0.0883, 0.9565], ["In", 0.4051, 0.4051, 0.9172], ["O", 0.6128, 0.0875, 0.8871], ["O", 0.961, 0.561, 0.4788], ["O", 0.7648, 0.1267, 0.8078], ["O", 0.1536, 0.0283, 0.6508], ["O", 0.0376, 0.0013, 0.786], ["O", 0.7571, 0.3302, 0.585], ["O", 0.7002, 0.2128, 0.4638], ["In", 0.0825, 0.1953, 0.6334], ["Si", 0.1726, 0.2434, 0.8628], ["In", 0.5783, 0.6906, 0.7156], ["In", 0.8637, 0.5444, 0.8041], ["O", 0.3983, 0.6894, 0.5426], ["O", 0.3742, 0.8748, 0.441], ["O", 0.8845, 0.3715, 0.9884], ["O", 0.5425, 0.0222, 0.4681], ["O", 0.2709, 0.0623, 0.7495], ["O", 0.1676, 0.1937, 0.5684], ["O", 0.5038, 0.3159, 0.9652], ["O", 0.1793, 0.9841, 0.9673], ["O", 0.2204, 0.8498, 0.7103], ["O", 0.358, 0.698, 0.9119], ["O", 0.1959, 0.7953, 0.7907], ["In", 0.3522, 0.1538, 0.5374], ["O", 0.3837, 0.8675, 0.9879], ["O", 0.7131, 0.1072, 0.7104], ["In", 0.3879, 0.9521, 0.7142], ["O", 0.544, 0.2023, 0.625], ["Si", 0.5145, 0.0559, 0.6221], ["O", 0.4266, 0.2416, 0.7068], ["O", 0.6631, 0.7761, 0.5552], ["O", 0.1581, 0.3595, 0.6687], ["O", 0.9048, 0.4922, 0.7392], ["O", 0.8659, 0.5993, 0.5786], ["In", 0.9823, 0.8385, 0.8172], ["O", 0.5484, 0.7013, 0.9636], ["O", 0.3675, 0.3978, 0.4443], ["O", 0.7398, 0.039, 0.5184], ["O", 0.4433, 0.727, 0.8233], ["In", 0.7874, 0.5109, 0.6311], ["O", 0.433, 0.0255, 0.5802], ["O", 0.9289, 0.8859, 0.7092], ["O", 0.9072, 0.0598, 0.8859], ["O", 0.0202, 0.0556, 0.4734], ["O", 0.6291, 0.1227, 0.9908], ["In", 0.3675, 0.2387, 0.7701], ["O", 0.8725, 0.8186, 0.8698], ["O", 0.2066, 0.7207, 0.4691], ["O", 0.6124, 0.5753, 0.7678], ["O", 0.7404, 0.6696, 0.6777], ["In", 0.8384, 0.5027, 0.522], ["O", 0.5716, 0.7962, 0.8883], ["O", 0.8778, 0.3651, 0.4433], ["O", 0.6523, 0.4846, 0.5242], ["Si", 0.5033, 0.6848, 0.9156], ["O", 0.2494, 0.2271, 0.4862], ["In", 0.3341, 0.3989, 0.6884], ["In", 0.1028, 0.4948, 0.6263], ["In", 0.7984, 0.8634, 0.5184], ["O", 0.39, 0.3472, 0.5587], ["O", 0.3626, 0.6795, 0.7394], ["In", 0.6712, 0.7885, 0.619], ["O", 0.8493, 0.8615, 0.6239], ["O", 0.9905, 0.7921, 0.9547], ["O", 0.8728, 0.882, 0.4443], ["In", 0.419, 0.0952, 0.8901], ["Si", 0.4863, 0.5679, 0.6429], ["O", 0.6764, 0.3319, 0.7439], ["In", 0.2302, 0.7853, 0.5271], ["Si", 0.516, 0.8424, 0.8417], ["O", 0.9735, 0.3497, 0.6142], ["O", 0.4081, 0.9997, 0.6542], ["O", 0.1344, 0.8998, 0.8624], ["O", 0.1229, 0.4005, 0.4647], ["Si", 0.1456, 0.5093, 0.8525], ["O", 0.5034, 0.5965, 0.4594], ["O", 0.0037, 0.2663, 0.7586], ["O", 0.2772, 0.4553, 0.958], ["Si", 0.6355, 0.1124, 0.4939], ["In", 0.9247, 0.6756, 0.9094], ["In", 0.5746, 0.6586, 0.5132], ["O", 0.9373, 0.3301, 0.5324], ["O", 0.9294, 0.1334, 0.584], ["In", 0.7189, 0.45, 0.8976], ["In", 0.6046, 0.2621, 0.6846], ["In", 0.0447, 0.0458, 0.5368], ["O", 0.1184, 0.6344, 0.7323], ["O", 0.5425, 0.5419, 0.9015], ["In", 0.6192, 0.2225, 0.8388], ["O", 0.343, 0.529, 0.6314], ["O", 0.6352, 0.9024, 0.821], ["In", 0.7435, 0.9487, 0.8883], ["In", 0.3407, 0.5254, 0.5638], ["O", 0.5846, 0.5132, 0.6099], ["O", 0.7618, 0.3599, 0.668], ["O", 0.1258, 0.621, 0.9899], ["O", 0.3933, 0.9376, 0.8511], ["In", 0.2278, 0.9934, 0.8096], ["O", 0.7863, 0.5586, 0.9508], ["O", 0.5024, 0.5032, 0.6892], ["O", 0.5445, 0.1882, 0.5251], ["O", 0.5072, 0.1284, 0.7942], ["O", 0.9823, 0.6186, 0.6512], ["In", 0.649, 0.0211, 0.7671], ["O", 0.1523, 0.5033, 0.564], ["O", 0.0994, 0.6215, 0.8821], ["O", 0.9565, 0.1401, 0.6833], ["O", 0.2194, 0.1406, 0.896], ["O", 0.9767, 0.8612, 0.5414], ["O", 0.6385, 0.9776, 0.632], ["O", 0.2784, 0.4132, 0.7526], ["O", 0.0489, 0.4759, 0.8161], ["In", 0.0907, 0.4429, 0.7516], ["In", 0.0824, 0.0016, 0.7139], ["O", 0.2289, 0.9745, 0.5412], ["In", 0.922, 0.6888, 0.7118], ["O", 0.2691, 0.5675, 0.8327], ["In", 0.8735, 0.2399, 0.9069], ["In", 0.8611, 0.2937, 0.7172], ["In", 0.0686, 0.0103, 0.917], ["O", 0.5075, 0.7162, 0.6498], ["Si", 0.6265, 0.4273, 0.7774], ["In", 0.4048, 0.5627, 0.7885], ["Si", 0.8921, 0.2776, 0.5778], ["In", 0.1301, 0.3435, 0.5274], ["O", 0.4537, 0.2781, 0.873], ["O", 0.7149, 0.4087, 0.8189], ["O", 0.0047, 0.1947, 0.9534], ["O", 0.4888, 0.39, 0.7942], ["O", 0.7291, 0.7309, 0.4753], ["O", 0.0232, 0.249, 0.8588], ["In", 0.581, 0.343, 0.564], ["O", 0.5531, 0.8779, 0.733], ["In", 0.2595, 0.7475, 0.8605]]}, "structure_after_r2scan": {"lattice_angstrom": [[10.88, 0.0, 0.0], [0.0, 10.88, 0.0], [0.0, 0.0, 32.072]], "sites_fractional": [["Si", 0.9678, 0.9961, 0.428], ["Si", 0.2144, 0.3622, 0.4446], ["Si", 0.9531, 0.4979, 0.4454], ["Si", 0.2559, 0.7852, 0.4224], ["Si", 0.4558, 0.9969, 0.42], ["Si", 0.7582, 0.2822, 0.423], ["Si", 0.4585, 0.5101, 0.4214], ["Si", 0.7607, 0.7831, 0.4269], ["Si", 0.1609, 0.3338, 0.3763], ["Si", 0.3433, 0.1526, 0.3786], ["Si", 0.1119, 0.8911, 0.3832], ["Si", 0.3557, 0.6393, 0.3777], ["Si", 0.6096, 0.388, 0.3839], ["Si", 0.8623, 0.1311, 0.3834], ["Si", 0.6126, 0.883, 0.3819], ["Si", 0.8776, 0.6267, 0.3875], ["Si", 0.9966, 0.2435, 0.3403], ["Si", 0.2454, 0.0015, 0.3385], ["Si", 0.0001, 0.7501, 0.3415], ["Si", 0.2469, 0.4979, 0.3379], ["Si", 0.4993, 0.2514, 0.3397], ["Si", 0.7461, 0.0008, 0.3394], ["Si", 0.4989, 0.7503, 0.3384], ["Si", 0.749, 0.5037, 0.3419], ["Si", 0.125, 0.125, 0.2968], ["Si", 0.375, 0.375, 0.2968], ["Si", 0.125, 0.625, 0.2968], ["Si", 0.375, 0.875, 0.2968], ["Si", 0.625, 0.125, 0.2968], ["Si", 0.875, 0.375, 0.2968], ["Si", 0.625, 0.625, 0.2968], ["Si", 0.875, 0.875, 0.2968], ["Si", 0.0, 0.0, 0.2544], ["Si", 0.25, 0.25, 0.2544], ["Si", 0.0, 0.5, 0.2544], ["Si", 0.25, 0.75, 0.2544], ["Si", 0.5, 0.0, 0.2544], ["Si", 0.75, 0.25, 0.2544], ["Si", 0.5, 0.5, 0.2544], ["Si", 0.75, 0.75, 0.2544], ["Si", 0.125, 0.375, 0.212], ["Si", 0.375, 0.125, 0.212], ["Si", 0.125, 0.875, 0.212], ["Si", 0.375, 0.625, 0.212], ["Si", 0.625, 0.375, 0.212], ["Si", 0.875, 0.125, 0.212], ["Si", 0.625, 0.875, 0.212], ["Si", 0.875, 0.625, 0.212], ["Si", 0.0, 0.25, 0.1696], ["Si", 0.25, 0.0, 0.1696], ["Si", 0.0, 0.75, 0.1696], ["Si", 0.25, 0.5, 0.1696], ["Si", 0.5, 0.25, 0.1696], ["Si", 0.75, 0.0, 0.1696], ["Si", 0.5, 0.75, 0.1696], ["Si", 0.75, 0.5, 0.1696], ["Si", 0.125, 0.125, 0.1272], ["Si", 0.375, 0.375, 0.1272], ["Si", 0.125, 0.625, 0.1272], ["Si", 0.375, 0.875, 0.1272], ["Si", 0.625, 0.125, 0.1272], ["Si", 0.875, 0.375, 0.1272], ["Si", 0.625, 0.625, 0.1272], ["Si", 0.875, 0.875, 0.1272], ["Si", 0.9975, 0.0012, 0.0842], ["Si", 0.2504, 0.2499, 0.0836], ["Si", 0.0045, 0.4961, 0.0847], ["Si", 0.2531, 0.7462, 0.0856], ["Si", 0.5017, 0.9986, 0.0855], ["Si", 0.7497, 0.2506, 0.083], ["Si", 0.5027, 0.4993, 0.0833], ["Si", 0.7521, 0.7491, 0.0844], ["Si", 0.1246, 0.3689, 0.0401], ["Si", 0.3794, 0.1245, 0.0431], ["Si", 0.1161, 0.8626, 0.047], ["Si", 0.371, 0.6188, 0.0418], ["Si", 0.6443, 0.395, 0.041], ["Si", 0.8691, 0.1168, 0.0402], ["Si", 0.6241, 0.8724, 0.0433], ["Si", 0.8902, 0.6341, 0.0435], ["Si", 0.9783, 0.2584, 0.9997], ["Si", 0.3145, 0.0002, 0.9872], ["Si", 0.0355, 0.7352, 0.9977], ["Si", 0.2278, 0.5145, 0.9988], ["Si", 0.4991, 0.1868, 0.9844], ["Si", 0.7243, 0.0068, 0.9976], ["Si", 0.4803, 0.7645, 0.0038], ["Si", 0.7956, 0.4919, 0.999], ["In", 0.8101, 0.0009, 0.6658], ["O", 0.826, 0.5558, 0.8691], ["O", 0.2205, 0.195, 0.8178], ["O", 0.1621, 0.7717, 0.5881], ["Si", 0.2131, 0.7365, 0.7428], ["In", 0.2536, 0.9388, 0.6049], ["O", 0.8845, 0.7183, 0.7806], ["O", 0.1925, 0.3838, 0.8753], ["In", 0.9402, 0.1593, 0.8058], ["O", 0.7604, 0.9375, 0.9555], ["In", 0.9657, 0.7516, 0.5964], ["O", 0.4086, 0.086, 0.9553], ["In", 0.3985, 0.4036, 0.9148], ["O", 0.6065, 0.0836, 0.8846], ["O", 0.9058, 0.571, 0.4857], ["O", 0.7576, 0.1237, 0.8047], ["O", 0.1352, 0.0227, 0.6463], ["O", 0.0277, 0.9994, 0.7858], ["O", 0.7385, 0.33, 0.578], ["O", 0.692, 0.2287, 0.4647], ["In", 0.0688, 0.1935, 0.6311], ["Si", 0.1627, 0.2403, 0.8624], ["In", 0.5652, 0.691, 0.7174], ["In", 0.8443, 0.5469, 0.8054], ["O", 0.3755, 0.6898, 0.5364], ["O", 0.3618, 0.8881, 0.4366], ["O", 0.8841, 0.3734, 0.9875], ["O", 0.5252, 0.0458, 0.4619], ["O", 0.2576, 0.0643, 0.7475], ["O", 0.1461, 0.197, 0.5645], ["O", 0.5075, 0.3115, 0.9585], ["O", 0.1802, 0.989, 0.9682], ["O", 0.2117, 0.8495, 0.7091], ["O", 0.3519, 0.6914, 0.9107], ["O", 0.1885, 0.796, 0.7901], ["In", 0.3273, 0.1659, 0.5351], ["O", 0.3806, 0.8664, 0.9871], ["O", 0.702, 0.1077, 0.708], ["In", 0.377, 0.9567, 0.712], ["O", 0.525, 0.2094, 0.6229], ["Si", 0.4964, 0.062, 0.619], ["O", 0.413, 0.2426, 0.7049], ["O", 0.6388, 0.7795, 0.5544], ["O", 0.1464, 0.3542, 0.6647], ["O", 0.8896, 0.4934, 0.7398], ["O", 0.8399, 0.6005, 0.582], ["In", 0.9713, 0.8408, 0.8191], ["O", 0.5439, 0.7023, 0.9625], ["O", 0.349, 0.4275, 0.4449], ["O", 0.7134, 0.046, 0.5163], ["O", 0.432, 0.7233, 0.823], ["In", 0.7715, 0.5215, 0.6373], ["O", 0.4147, 0.036, 0.577], ["O", 0.9185, 0.8861, 0.7068], ["O", 0.899, 0.055, 0.8891], ["O", 0.0148, 0.059, 0.4705], ["O", 0.6341, 0.1244, 0.9864], ["In", 0.3542, 0.2374, 0.7686], ["O", 0.8575, 0.8126, 0.87], ["O", 0.1933, 0.7286, 0.4641], ["O", 0.6108, 0.5739, 0.769], ["O", 0.727, 0.6723, 0.6803], ["In", 0.7979, 0.493, 0.53], ["O", 0.5639, 0.7938, 0.8871], ["O", 0.8731, 0.372, 0.4378], ["O", 0.6113, 0.4884, 0.5256], ["Si", 0.4977, 0.682, 0.915], ["O", 0.2198, 0.2632, 0.4835], ["In", 0.3175, 0.3992, 0.6877], ["In", 0.0798, 0.4932, 0.6266], ["In", 0.7752, 0.8718, 0.5205], ["O", 0.3621, 0.3527, 0.56], ["O", 0.3522, 0.6778, 0.7393], ["In", 0.6506, 0.7952, 0.618], ["O", 0.83, 0.8621, 0.6215], ["O", 0.9898, 0.7936, 0.9535], ["O", 0.865, 0.8882, 0.4404], ["In", 0.412, 0.0945, 0.8895], ["Si", 0.4729, 0.5697, 0.6441], ["O", 0.6647, 0.3331, 0.7417], ["In", 0.209, 0.7891, 0.523], ["Si", 0.507, 0.8394, 0.8406], ["O", 0.9577, 0.3454, 0.6101], ["O", 0.393, 0.0016, 0.6511], ["O", 0.1253, 0.898, 0.8628], ["O", 0.0955, 0.4497, 0.4625], ["Si", 0.1313, 0.5075, 0.8526], ["O", 0.5189, 0.6086, 0.4515], ["O", 0.9945, 0.2657, 0.7561], ["O", 0.2731, 0.4493, 0.957], ["Si", 0.6156, 0.1273, 0.4916], ["In", 0.9115, 0.6729, 0.9107], ["In", 0.5537, 0.6664, 0.5098], ["O", 0.9168, 0.3259, 0.529], ["O", 0.9093, 0.1289, 0.5815], ["In", 0.7115, 0.4434, 0.9028], ["In", 0.5914, 0.2605, 0.6836], ["In", 0.0279, 0.0461, 0.5343], ["O", 0.1076, 0.636, 0.732], ["O", 0.5383, 0.54, 0.9008], ["In", 0.611, 0.2162, 0.8361], ["O", 0.3306, 0.5335, 0.6315], ["O", 0.6236, 0.8964, 0.8178], ["In", 0.735, 0.9443, 0.891], ["In", 0.3192, 0.5346, 0.5651], ["O", 0.5725, 0.5087, 0.6128], ["O", 0.7521, 0.3526, 0.6647], ["O", 0.126, 0.6206, 0.9862], ["O", 0.3861, 0.936, 0.8503], ["In", 0.2185, 0.9917, 0.8084], ["O", 0.7794, 0.5572, 0.9528], ["O", 0.4866, 0.5075, 0.6905], ["O", 0.5195, 0.2013, 0.5216], ["O", 0.4985, 0.1286, 0.7907], ["O", 0.9649, 0.6209, 0.6523], ["In", 0.6397, 0.017, 0.765], ["O", 0.13, 0.5119, 0.5638], ["O", 0.0859, 0.6191, 0.8823], ["O", 0.9451, 0.1398, 0.6812], ["O", 0.2126, 0.1383, 0.8952], ["O", 0.9564, 0.8633, 0.5398], ["O", 0.6225, 0.9863, 0.6275], ["O", 0.2623, 0.4123, 0.7513], ["O", 0.0318, 0.4738, 0.8169], ["In", 0.075, 0.4456, 0.7527], ["In", 0.0726, 0.0016, 0.7121], ["O", 0.2138, 0.9786, 0.5369], ["In", 0.9099, 0.6911, 0.7138], ["O", 0.2522, 0.5674, 0.8313], ["In", 0.8671, 0.2357, 0.9084], ["In", 0.8476, 0.2894, 0.7161], ["In", 0.0625, 0.0048, 0.9195], ["O", 0.4951, 0.7178, 0.6491], ["Si", 0.6162, 0.425, 0.7768], ["In", 0.3913, 0.5609, 0.7884], ["Si", 0.8731, 0.2724, 0.575], ["In", 0.1039, 0.3563, 0.5275], ["O", 0.4468, 0.276, 0.8699], ["O", 0.7011, 0.3981, 0.8185], ["O", 0.0032, 0.1967, 0.9533], ["O", 0.4753, 0.3903, 0.7905], ["O", 0.7054, 0.7559, 0.4737], ["O", 0.0132, 0.2434, 0.8585], ["In", 0.5528, 0.3444, 0.5672], ["O", 0.543, 0.8801, 0.7293], ["In", 0.2494, 0.7461, 0.8609]]}, "definitions": "The barrier for holes is the channel's valence edge less the insulator's, and that for electrons is the insulator's conduction edge less the channel's. By our own rule, the glass's valence edge passes over one filled level for every 20 anions, which in oxides usually puts it 0.2 to 0.7 eV under the highest, and with nitrogen can put it further. Its conduction edge passes over up to as many empty levels that are spread over fewer than ten atoms.", "notes_on_the_results": {"why_null": "Most of this design's stacks have no gap, so charge can cross their interfaces and pin the line-up. The mean barriers are left null, as are those of each stack with no gap."}, "run_times": ["r²SCAN and HSE06 on the channel's crystal in our DFT code (8 atoms): 26 s on 16 vCPUs (Intel Xeon).", "melt, quench and vibrations of the glass with PET-MAD, 6 runs (117 atoms): 1,659 to 2,165 s each on 4 vCPUs (AMD EPYC).", "r²SCAN relaxation of the glass in our DFT code, 6 runs (117 atoms): 215 to 881 s each on 16 vCPUs (AMD EPYC, Intel Xeon).", "levels of the glass in our DFT code, once with HSE06 and twice with dielectric-dependent PBE0, 6 runs (117 atoms): 331 to 595 s each on 16 vCPUs (AMD EPYC, Intel Xeon).", "melt and quench of the insulator on the channel with PET-MAD, 10 runs (234 atoms): 634 to 1,646 s each on 16 vCPUs (Intel Xeon).", "r²SCAN relaxation of the stack in our DFT code, 10 runs (234 atoms): 131 to 443 s each on 16 vCPUs (AMD EPYC, Intel Xeon)."]}